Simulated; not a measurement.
{"formula": "Zr2TiNi4Sb4", "space_group": "Pm", "property": "Mössbauer parameters", "of": {"nucleus": "121Sb"}, "method": {"name": "r²SCAN", "program": "dft", "known_error": "In our tests its isomer shifts missed 16 measured ones by 0.5 mm/s on average, and its quadrupole couplings missed 83 measured ones of various elements, three of them Sb's, by 10% in the median."}, "notes": ["The parameters are for atoms at rest. Velocities are for the γ ray of 37.13 keV. The coupling is eQVzz, for the ground level's tabulated quadrupole moment Q of −543 mb (Stone, IAEA, INDC(NDS)-0833, 2021). A site's number counts its element's sites in the structure's order.", "The hyperfine field rests on the calculated magnetic order, leaves out its orbital and dipolar parts, and isn't given as a value. At Sb in Pd₂MnSb it was 15% too large (Phys. Rev. C 13, OSTI 7362589).", "The isomer shift is against InSb, from the density at the nucleus by a straight line that is fitted to the measured shifts of 16 sites. In our tests that line put InSb itself at +0.47 mm/s, and not at zero. How well it ranks similar crystals hasn't been tested.", "Spin–orbit coupling is left out, which can move the gradients at and beside Sb. In our tests it moved some heavy elements' by next to nothing, and Bi's in Bi₂Se₃ by over half.", "The gradients are those of the magnetic state, whose order, uneven filling of the orbitals or slight distortion can give a site a gradient or an asymmetry that the structure's symmetry forbids.", "Where the asymmetry is near 1, the signs and Vzz's axis say little."], "caution": "The crystal's structure or ground state is in some doubt; see the notes after the results.", "structure": {"cell": {"a": 6.664, "b": 4.106, "c": 7.356, "beta": 93.27}, "sites": [["Zr", "1a", 0, 0, 0], ["Zr", "1b", 0.0369, 0.5, 0.4019], ["Ti", "1a", 0.5342, 0, 0.9289], ["Ni", "1a", 0.3214, 0, 0.2805], ["Ni", "1a", 0.9055, 0, 0.6363], ["Ni", "1b", 0.134, 0.5, 0.7683], ["Ni", "1b", 0.7313, 0.5, 0.1179], ["Sb", "1a", 0.291, 0, 0.6153], ["Sb", "1a", 0.7115, 0, 0.3183], ["Sb", "1b", 0.3136, 0.5, 0.0903], ["Sb", "1b", 0.7492, 0.5, 0.7687]], "relaxed_in": "r²SCAN", "starting_structure": "a calculated one from the Open Quantum Materials Database"}, "values": {"sites": {"Sb1": {"isomer_shift_mm_per_s": 1.41, "quadrupole_coupling_mm_per_s": 7.22, "Vzz_1e21_V_per_m2": -16.5, "asymmetry": 0.91, "Vzz_axis": "towards a neighbouring Ti", "contact_hyperfine_field_T": null}, "Sb2": {"isomer_shift_mm_per_s": 1.61, "quadrupole_coupling_mm_per_s": 1.7, "Vzz_1e21_V_per_m2": -3.87, "asymmetry": 0.85, "Vzz_axis": "along a (towards a neighbouring Ni)", "contact_hyperfine_field_T": null}, "Sb3": {"isomer_shift_mm_per_s": 2.35, "quadrupole_coupling_mm_per_s": -4.54, "Vzz_1e21_V_per_m2": 10.4, "asymmetry": 0.02, "Vzz_axis": "at 75° to its shortest bond (to Ni)", "contact_hyperfine_field_T": null}, "Sb4": {"isomer_shift_mm_per_s": 1.6, "quadrupole_coupling_mm_per_s": -3.98, "Vzz_1e21_V_per_m2": 9.07, "asymmetry": 0.87, "Vzz_axis": "towards a neighbouring Ni", "contact_hyperfine_field_T": null}}, "mean_isomer_shift_mm_per_s": 1.74}, "ground_state": {"method": "r²SCAN", "program": "dft", "energy_above_hull_meV_per_atom": 134, "magnetic_order": "antiferromagnetic", "kind_of_order_is_decided_in_this_method": false}, "notes_on_the_results": {"notes": ["At Sb1 the calculation gives a contact hyperfine field of size 6.4 T.", "At Sb2 the calculation gives a contact hyperfine field of size 1.0 T.", "At Sb3 the calculation gives a contact hyperfine field of size 3.4 T.", "At Sb4 the calculation gives a contact hyperfine field of size 6.7 T.", "By Löwdin's projections, Sb1's valence shell holds 1.61 s and 3.73 p electrons, of which the p orbital along the axis of Vzz holds 1.32 electrons, and the two across it 1.21 each on average; Sb3's valence shell holds 1.54 s and 3.86 p electrons, of which the p orbital along the axis of Vzz holds 1.24 electrons, and the two across it 1.31 each on average; Sb4's valence shell holds 1.59 s and 3.72 p electrons, of which the p orbital along the axis of Vzz holds 1.20 electrons, and the two across it 1.26 each on average. These counts move charge from anions to cations, so they compare only between sites with like neighbours, and to about 0.03 electron. In our tests an imbalance of under 0.2 electron followed the gradient poorly. In a few test crystals an s electron was worth about −19 mm/s of shift, and a p electron +1.", "The remaining notes are on the crystal's structure and ground state.", "The magnetic order is undecided, since the lowest states are too close to rank with confidence. DFT often gives a metal weak moments that the real one lacks, so this one's may not be real."]}, "run_times": {"this_property": ["r²SCAN single point with electric field gradients, 2 runs (22 atoms, spin-polarised): 4.1 min (216 k-points) and 12 min (462 k-points) on 16 vCPUs (AMD EPYC).", "r²SCAN single point (22 atoms, 224 k-points, spin-polarised): 4.0 min on 16 vCPUs (AMD EPYC).", "Together these used 5.2 vCPU-hours."]}}